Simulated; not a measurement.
{"formula": "K2FeGe3Se8", "space_group": "P2_1", "property": "relaxed structure and ground state", "method": {"name": "revPBE", "program": "dft", "in_general": "The crystal is relaxed with density functional theory in a plane-wave PAW code, using revPBE, a GGA functional, with spin. DFT starts from a learned potential's guess (PET-MAD or PET-OMat) where that lies near the starting structure, and from the starting structure too where the guess goes far. A few collinear magnetic orders are tried wherever a moment survives, and the relaxation keeps the starting symmetry unless such an order lowers it. All this is at 0 K, for perfectly ordered crystals, without zero-point energy, spin–orbit coupling, a Hubbard U or long-range dispersion forces."}, "structure": {"cell": {"a": 7.693, "b": 13.798, "c": 18.226, "beta": 97.13}, "sites": [["K", "2a", 0.2167, 0, 0.0777], ["K", "2a", 0.2392, 0.5826, 0.5669], ["K", "2a", 0.2475, 0.6588, 0.1965], ["K", "2a", 0.2391, 0.9457, 0.6926], ["Fe", "2a", 0.0125, 0.3163, 0.0943], ["Fe", "2a", 0.4478, 0.7895, 0.3848], ["Ge", "2a", 0.0513, 0.2711, 0.6014], ["Ge", "2a", 0.2476, 0.2716, 0.9308], ["Ge", "2a", 0.2781, 0.2456, 0.2669], ["Ge", "2a", 0.2792, 0.3307, 0.4326], ["Ge", "2a", 0.3163, 0.3558, 0.7718], ["Ge", "2a", 0.4869, 0.8313, 0.8887], ["Se", "2a", 0.0015, 0.8481, 0.5225], ["Se", "2a", 0.0474, 0.1826, 0.1848], ["Se", "2a", 0.0348, 0.7497, 0.0337], ["Se", "2a", 0.0716, 0.4111, 0.6859], ["Se", "2a", 0.2059, 0.6758, 0.3875], ["Se", "2a", 0.2252, 0.927, 0.8891], ["Se", "2a", 0.233, 0.4096, 0.3116], ["Se", "2a", 0.2535, 0.4288, 0.1039], ["Se", "2a", 0.2676, 0.1908, 0.8125], ["Se", "2a", 0.2998, 0.4358, 0.8899], ["Se", "2a", 0.3143, 0.1667, 0.388], ["Se", "2a", 0.314, 0.1758, 0.6121], ["Se", "2a", 0.4053, 0.8813, 0.2661], ["Se", "2a", 0.436, 0.7348, 0.7734], ["Se", "2a", 0.486, 0.9016, 0.4915], ["Se", "2a", 0.4849, 0.2056, 0.0146]], "relaxed_in": "revPBE", "starting_structure": "a calculated one from the Materials Project", "before_relaxation": {"space_group": "P2_1", "cell": {"a": 7.582, "b": 12.625, "c": 17.846, "beta": 95.96}, "sites": [["K", "2a", 0.2229, 0, 0.0796], ["K", "2a", 0.2371, 0.6272, 0.5769], ["K", "2a", 0.2416, 0.6771, 0.2055], ["K", "2a", 0.258, 0.961, 0.6949], ["Fe", "2a", 0.0072, 0.3177, 0.0915], ["Fe", "2a", 0.4475, 0.8212, 0.3933], ["Ge", "2a", 0.0466, 0.2978, 0.5969], ["Ge", "2a", 0.2521, 0.2724, 0.9267], ["Ge", "2a", 0.2663, 0.2475, 0.2649], ["Ge", "2a", 0.2718, 0.3609, 0.4273], ["Ge", "2a", 0.3112, 0.3852, 0.7688], ["Ge", "2a", 0.4876, 0.8374, 0.8935], ["Se", "2a", 0.0084, 0.8927, 0.5247], ["Se", "2a", 0.0278, 0.1772, 0.1863], ["Se", "2a", 0.0289, 0.7333, 0.034], ["Se", "2a", 0.0569, 0.4449, 0.6875], ["Se", "2a", 0.2132, 0.6924, 0.3937], ["Se", "2a", 0.2235, 0.943, 0.8922], ["Se", "2a", 0.2246, 0.4322, 0.2998], ["Se", "2a", 0.2452, 0.4403, 0.0973], ["Se", "2a", 0.2774, 0.1991, 0.8014], ["Se", "2a", 0.2897, 0.4571, 0.894], ["Se", "2a", 0.2993, 0.1762, 0.3925], ["Se", "2a", 0.3161, 0.1976, 0.6], ["Se", "2a", 0.4106, 0.922, 0.2736], ["Se", "2a", 0.4441, 0.7281, 0.7779], ["Se", "2a", 0.4829, 0.9402, 0.5033], ["Se", "2a", 0.4987, 0.2022, 0.0069]]}}, "values": {"volume_Å3_per_atom": 34.28, "density_g_per_cm3": 3.4, "formation_energy_eV_per_atom": -0.535, "band_gap_eV": 0.24, "least_direct_gap_eV": 0.32, "magnetic_order": "ferrimagnetic", "net_spin_moment_μB_per_formula_unit": 0.0, "largest_atomic_spin_moment_μB": 3.19}, "notes_on_the_results": {"notes": ["Relaxed K₂FeGe₃Se₈: space group P2_1, 56 atoms in the primitive cell, 34.28 Å³ per atom, 3.40 g/cm³", "Neighbours: K1 has 7 Se at 3.53 to 4.18 Å [1 more Se at 4.33 Å]. K2 has 6 Se at 3.49 to 4.13 Å [1 more Se at 4.41 Å]. K3 has 7 Se at 3.44 to 4.04 Å and 1 Fe at 4.01 Å [2 more Se at 4.55 to 4.63 Å]. K4 has 7 Se at 3.52 to 4.10 Å [1 more Se at 4.37 Å]. Fe1 and Fe2 have 4 Se at 2.41 to 2.49 Å [FeSe₄ tetrahedron, angles 99 to 115°]. Ge1, Ge2, Ge5 and Ge6 have 4 Se at 2.36 to 2.48 Å [GeSe₄ tetrahedron, angles 97 to 115°]. Ge3 and Ge4 have 4 Se at 2.34 to 2.45 Å [GeSe₄ tetrahedron, angles 97 to 118°]. Se1, Se7 and Se9 have 2 Ge at 2.41 to 2.48 Å (83 to 102° apart) and 3 K at 3.66 to 4.13 Å. Se2, Se8, Se12 and Se15 have 1 Ge at 2.34 to 2.40 Å, 1 Fe at 2.41 to 2.47 Å (Ge–Se–Fe 99 to 106°) and 1 K at 3.52 to 3.60 Å. Se3, Se5 and Se6 have 1 Ge at 2.36 to 2.41 Å, 1 Fe at 2.43 to 2.49 Å (Ge–Se–Fe 100 to 107°) and 2 K at 3.44 to 3.78 Å. Se4, Se11, Se14 and Se16 have 2 Ge at 2.41 to 2.48 Å (83 to 100° apart) and 1 K at 3.52 to 3.77 Å. Se10 has 2 Ge at 2.43 and 2.44 Å (83° apart) and 2 K at 3.80 and 4.18 Å. Se13 has 1 Ge at 2.36 Å, 1 Fe at 2.49 Å (Ge–Se–Fe 99°) and 2 K at 3.48 and 3.92 Å. The shortest Ge–Ge distance is 3.23 Å and Fe–Ge 3.66 Å.", "DFT ends in this structure both from the starting structure and from a learned potential's guess.", "Formation energy: −0.535 eV per atom, from bcc K (space group Im-3m), ferromagnetic bcc Fe (space group Im-3m), Ge (space group Fd-3m) and trigonal Se (space group P3_121).", "Magnetism: ferrimagnetic, with no net moment. Its opposed Fe moments are equal, as in an antiferromagnet, and it counts as ferrimagnetic only because no symmetry relates their sites. Spins are parallel out to 8.06 Å, and opposed in all of the Fe1–Fe2 pairs at 8.80 Å and in all at 9.01 Å. The moments within atomic spheres, whose radii are about 0.4 of each atom's shortest bond and so grow with it, are Fe1 3.19, Fe2 −3.19, Se2 0.05, Se3 0.05, Se5 −0.05, Se6 0.05, Se8 0.07, Se12 −0.07, Se13 −0.05, Se15 −0.05 μB.", "No state is clearly lower than this one, of those found from 28 collinear starts. On the structure relaxed from parallel spins, rougher runs with fewer k-points give the states these energies in meV per Fe, by the share of pairs that are opposed: none of Fe1–Fe1 at 7.70 Å, all of Fe2–Fe2 at 8.06 Å and all of Fe1–Fe2 at 8.80 Å, −3.0; half of Fe1–Fe1 at 7.70 Å, all of Fe2–Fe2 at 8.06 Å and none of Fe1–Fe2 at 8.80 Å, −2.7; this order (none of Fe1–Fe1 at 7.70 Å, none of Fe2–Fe2 at 8.06 Å and all of Fe1–Fe2 at 8.80 Å), −2.6; all of Fe1–Fe1 at 7.70 Å, all of Fe2–Fe2 at 8.06 Å and all of Fe1–Fe2 at 8.80 Å, −1.2; parallel, 0. With the full k-points, and relaxed only where that promised a gain, this state lies 2.6 meV per Fe below parallel spins. Relaxing this order promised next to no gain, so its structure is the one to which the parallel start relaxed. The list leaves out further states, from −2.2 up.", "Band gap (revPBE): 0.24 eV, from the top of the valence bands at the zone-boundary point k = (0.5, 0, −0.5) in the spin of the negative moments to the bottom of the conduction bands at Γ in the other. The least direct gap within one spin is 0.32 eV, at the zone-boundary point k = (0.5, 0, −0.5). Here k is in the reciprocal axes of the conventional cell."]}, "run_times": {"this_calculation": ["The learned potential PET-OMat, first guess at the structure, which DFT may not use (56 atoms): 21 s on 4 vCPUs (AMD EPYC).", "revPBE single point, 41 runs: from 20 s (56 atoms, 8 k-points, light settings) to 7.7 min (112 atoms, 18 k-points, spin-polarised) on 16 vCPUs, summing to 66 min.", "revPBE relaxation, 4 runs (56 atoms, spin-polarised): from 64 s (6 k-points, 2 steps) to 6.6 min (16 k-points, 8 steps) on 16 vCPUs, summing to 11 min.", "revPBE single point with band energies, 2 runs (56 atoms, 36 k-points, spin-polarised): 3.6 min (bands at 16 k-points) and 6.1 min (bands at 62 k-points) on 16 vCPUs (AMD EPYC).", "Together these used 23 vCPU-hours."]}}